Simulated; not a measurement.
{"formula": "Cr3Fe4", "space_group": "I4/mmm", "property": "plasma frequency and Fermi velocity", "method": {"name": "r²SCAN", "program": "The DFT code and BoltzTraP2 26.3.1", "known_error": "In our tests on 28 metals, its plasma frequencies missed the measured ones by 13% in the median and were mostly too high, most of all in the magnets Fe and FeSn, at 1.7 and 2.6 times the measured."}, "notes": ["BoltzTraP2 interpolated the bands from 5120 irreducible k-points. The sums over the Fermi surface are at 300 K, without spin–orbit coupling. The plasma frequency is Drude's, unscreened. All electrons are taken to have one mean free path λ, which isn't calculated. Correlations that make electrons heavier are left out.", "These are the figures of the magnetic order that is given, and can change much with that order.", "The remaining notes are on the crystal's structure and ground state.", "r²SCAN puts the magnetic metals Cr, Fe and Co too low in energy beside many of their compounds, so one that has been made can seem unstable, most of all where that element is among its competing phases.", "r²SCAN can give a metal moments that are too large, or that the real one lacks, and can choose the wrong order."], "structure": {"cell": {"a": 2.919, "c": 20.065}, "sites": [["Cr", "2a", 0, 0, 0], ["Cr", "4e", 0, 0, 0.2864], ["Fe", "4e", 0, 0, 0.1392], ["Fe", "4e", 0, 0, 0.4284]], "relaxed_in": "r²SCAN", "starting_structure": "a calculated one from the Alexandria database"}, "values": {"plasma_frequency_eV": 3.16, "rms_fermi_velocity_1e5_m_per_s": 2.07, "resistivity_times_mean_free_path_1e-16_ohm_m2": 12.3, "lowest_plasma_frequency_eV": 0.33, "highest_plasma_frequency_eV": 3.87, "resistivity_times_mean_free_path_along_best_axis_1e-16_ohm_m2": 8.24, "resistivity_times_mean_free_path_along_worst_axis_1e-16_ohm_m2": null}, "ground_state": {"method": "r²SCAN", "program": "dft", "energy_above_hull_meV_per_atom": 164, "magnetic_order": "antiferromagnetic"}, "notes_on_the_results": {"notes": ["The plasma frequency is 3.87 eV in the ab plane and 0.33 along c, with a root mean square of 3.16. On their own k-mesh, these sums have 1.09 states per eV and atom at the Fermi level.", "The resistivity times λ is 8.24 × 10⁻¹⁶ Ω m² in the ab plane and 1100 along c, with a harmonic mean of 12.3. A product of over 999 isn't given as a value, since it is only rough, and the k-mesh's noise can make it far too low."]}, "run_times": {"this_property": ["r²SCAN single point with band energies, 31 runs (14 atoms, 576 k-points, spin-polarised): from 27 s (bands at 338 k-points) to 66 s (bands at 320 k-points) on 16 vCPUs (AMD EPYC), summing to 21 min.", "BoltzTraP2, band interpolation and Boltzmann transport, 5 runs (14 atoms): from 6 s (20 bands, 63 irreducible k-points) to 43 s (24 bands, 2,028 irreducible k-points) on 4 vCPUs (AMD EPYC), summing to 75 s.", "BoltzTraP2, band interpolation and Boltzmann transport (14 atoms, 24 bands, 5,120 irreducible k-points): 2.3 min on 32 vCPUs (Intel Xeon).", "Together these used 7.0 vCPU-hours."]}}